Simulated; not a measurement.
{"formula": "NbVO5", "space_group": "P4/nmm", "property": "surface energy and band edges", "of": {"face": "(0 0 1)", "termination": "O, with Nb at 1.77 Å and 4 O at 2.05 Å beneath it as cut"}, "method": {"name": "r²SCAN on a slab, with HSE06 for the band edges that are marked so", "program": "dft", "known_error": "In our tests on ten faces, ionisation energies were on average 0.4 eV off in HSE06 and 0.8 in r²SCAN, and up to 1.1 and 1.7 too low (MgO), and seven faces' affinities 0.3 and 0.4 eV off on average, and up to 0.9 and 1.2; the surface energy is untested."}, "notes": ["The cut isn't flat, but goes round some atoms.", "The cut breaks 4.4 Nb–O (2.33 Å) bonds per nm², for the two new faces together.", "The slab is bare and stoichiometric. A learned potential (PET-OMat) chose its cut and starting positions, from which r²SCAN relaxed it, with its middle held. A reconstruction may have been missed.", "The remaining notes are on the crystal's structure and ground state.", "In our tests on thirteen oxides of pentavalent V, the gap in r²SCAN was from 13% narrower than the measured one to 30% wider, and more often wider."], "caution": "The crystal's structure or ground state is in some doubt; see the notes after the results.", "values": {"surface_energy_J_per_m2": 0.34, "ionisation_energy_eV": 8.92, "electron_affinity_eV": 6.82, "ionisation_energy_hse06_eV": 9.69, "electron_affinity_hse06_eV": 6.61, "gap_at_face_eV": 2.1, "tensile_surface_stress_averaged_over_directions_N_per_m": 1.1, "outer_atoms_move_out_from_slab_middle_A": {"O": 0.1}}, "structure": {"origin_choice": 2, "cell": {"a": 6.763, "c": 4.1}, "sites": [["Nb", "2c", 0.25, 0.25, 0.3038], ["V", "2a", 0.75, 0.25, 0], ["O", "2c", 0.25, 0.25, 0.7348], ["O", "8i", 0.25, 0.5416, 0.2336]], "relaxed_in": "r²SCAN", "starting_structure": "a calculated one from the Materials Project", "slab": {"atoms": 70, "thickness_A": 20.5, "surface_cell": {"a": 6.76, "b": 6.76, "gamma": 90.0}}}, "ground_state": {"method": "r²SCAN", "program": "dft", "energy_above_hull_meV_per_atom": 8, "magnetic_order": "none"}, "notes_on_the_results": {"notes": ["The remaining notes are on the crystal's structure and ground state.", "The crystal lies 8 meV per atom above another structure of this formula, one from the Materials Project in space group P2_1/c."]}, "run_times": {"this_property": ["The learned potential PET-OMat, first guess at the structure, which DFT may not use (14 atoms): 13 s on 4 vCPUs (Intel Xeon).", "The learned potential PET-OMat, screening and relaxations of candidate slabs, 3 runs (at most 128 atoms): from 2.5 min (1 face) to 8.2 min (13 faces) on 16 vCPUs, summing to 14 min.", "r²SCAN relaxation in a fixed cell, 2 runs (cell with vacuum): 16 s (42 atoms, 9 k-points, 6 steps) and 62 s (84 atoms, 6 k-points, 7 steps) on 16 vCPUs (Intel Xeon).", "r²SCAN single point, 3 runs: from 5 s (14 atoms, 54 k-points) to 20 s (42 atoms, 9 k-points, cell with vacuum) on 4 vCPUs, summing to 41 s.", "r²SCAN single point (84 atoms, 6 k-points, cell with vacuum): 33 s on 16 vCPUs (AMD EPYC).", "r²SCAN relaxation in a fixed cell, 4 runs (cell with vacuum, 6 steps): from 13 s (70 atoms, 9 k-points) to 69 s (126 atoms, 6 k-points) on 16 vCPUs (AMD EPYC), summing to 2.2 min.", "r²SCAN single point, 5 runs (cell with vacuum): from 11 s (70 atoms, 9 k-points) to 50 s (126 atoms, 6 k-points) on 16 vCPUs (AMD EPYC), summing to 1.9 min.", "r²SCAN single point, 3 runs: from 7 s (14 atoms, 63 k-points) to 23 s (42 atoms, 4 k-points, cell with vacuum) on 4 vCPUs (AMD EPYC), summing to 45 s.", "r²SCAN single point with band energies, 3 runs (cell with vacuum): from 15 s (70 atoms, 9 k-points, bands at 10 k-points) to 1.7 min (126 atoms, 6 k-points, bands at 14 k-points) on 16 vCPUs (AMD EPYC), summing to 2.8 min.", "r²SCAN single point with band energies, 2 runs (14 atoms, bands at 1 k-point): 7 s (54 k-points) and 7 s (45 k-points) on 4 vCPUs (AMD EPYC).", "HSE06 single point with band energies (14 atoms, 54 k-points, bands at 4 k-points): 14 s on 16 vCPUs (AMD EPYC).", "HSE06 single point, 3 runs (cell with vacuum): from 34 s (42 atoms, 4 k-points) to 76 s (84 atoms, 2 k-points) on 16 vCPUs (AMD EPYC), summing to 2.5 min.", "Together these used 6.9 vCPU-hours.", "These runs were for 3 cuts of its faces together."]}}